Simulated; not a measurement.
{"formula": "La2MnIr2", "space_group": "Immm", "property": "altermagnetism and spin splitting", "method": {"name": "r²SCAN", "program": "dft", "known_error": "Its classing of a given order agreed with a second analysis for all 137 antiferromagnets in our tests, so it is as sure as the calculated order and structure."}, "notes": ["The values leave out spin–orbit coupling.", "The remaining notes are on the crystal's structure and ground state.", "r²SCAN can give a metal moments that are too large, or that the real one lacks, and can choose the wrong order."], "caution": "The crystal's structure or ground state is in some doubt; see the notes after the results.", "structure": {"cell": {"a": 4.283, "b": 5.894, "c": 8.815}, "sites": [["La", "4i", 0, 0, 0.3037], ["Mn", "2b", 0, 0.5, 0.5], ["Ir", "4g", 0, 0.2505, 0]], "relaxed_in": "r²SCAN", "starting_structure": "a calculated one from the Alexandria database"}, "values": {"is_altermagnet": false, "largest_spin_moment_within_a_sphere_μB": 3.8}, "ground_state": {"method": "r²SCAN", "program": "dft", "energy_above_hull_meV_per_atom": 4, "magnetic_order": "antiferromagnetic"}, "notes_on_the_results": {"notes": ["In the calculated order, spins are opposed in all of the Mn–Mn pairs at 4.28 Å and in half at 5.72 Å. The real crystal's pattern can be another.", "It isn't an altermagnet, since a translation takes one spin's atoms to the other's, which makes the two spins' bands the same at every k-point. None of the orders that were searched is one.", "The remaining notes are on the crystal's structure and ground state.", "In its magnetic order, a distortion strains the crystal by up to 0.6% and shifts atoms by up to 0.02 Å, which is averaged out in the structure that is given."]}}